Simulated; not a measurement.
{"formula": "BaCu2Ga3", "space_group": "P6/mmm", "property": "orbital make-up of the electronic states", "method": {"name": "r²SCAN, with Löwdin's projections of the states", "program": "our DFT code", "known_error": "In our tests on 61 crystals, our DFT code and VASP agreed within 0.05 eV on a centre and 1 point on a share nine times in ten, but another choice of orbitals often changes a share by 10 to 60% of itself, and typically moves a centre by 0.1 eV, or by 0.3 for an early metal's d and 0.7 for a metal's p."}, "notes": ["Our DFT code projects the states on free atoms' orbitals, made orthogonal by Löwdin's method, and our own script averages over energy, so counts and shares are approximate.", "A shell's centre is the mean energy of the middle 80% of its filled states, over all its element's atoms, and its marks are the means around their 10% and 90% points. Its count includes its share of the bonds, so a formally empty shell has one too.", "Energies are from the Fermi level, and states are counted down to −12 eV, or −17 for Ba 5p, Ga 4s and Ga 4p. A shell may have gaps between its marks, so its centre is a mean and needn't be a level. Weight in a distant band can pull a mark far out, and the centre too.", "Densities of states are of both spins, and are converged to about 5%, except beside narrow peaks and in dips. Those at the Fermi level are averaged over about 0.1 eV, so beside a steep edge they take in its tail.", "The rest of the states lies in shells that aren't named, such as most elements' outer s, or in no orbital, as between the atoms. Most metals' empty p shells aren't projected on, so their neighbours' counts and shares take in part of that weight.", "The empty d shell of Ba is projected on for the shares, and not for the counts.", "The d shell of Ba is wide enough to take in part of the neighbours' states, so its weight at the Fermi level can be too high.", "These states are calculated without spin–orbit coupling, which would split Ba 5p."], "caution": "The crystal's structure or ground state is in some doubt; see the notes after the results.", "structure": {"cell": {"a": 5.615, "c": 4.135}, "sites": [["Ba", "1a", 0, 0, 0], ["Cu", "2c", "1/3", "2/3", 0], ["Ga", "3g", 0.5, 0, 0.5]], "relaxed_in": "r²SCAN", "starting_structure": "a calculated one from the Alexandria database"}, "values": {"filled_shells": {"Ba 5p": {"electrons_per_atom": 5.9, "centre_eV": -13.18, "lower_mark_eV": -13.4, "upper_mark_eV": -11.2}, "Cu 3d": {"electrons_per_atom": 9.7, "centre_eV": -3.14, "lower_mark_eV": -3.9, "upper_mark_eV": -2.3}, "Ga 4s": {"electrons_per_atom": 1.3, "centre_eV": -6.21, "lower_mark_eV": -9.1, "upper_mark_eV": -1.9}, "Ga 4p": {"electrons_per_atom": 2.5, "centre_eV": -3.01, "lower_mark_eV": -8.4, "upper_mark_eV": -0.5}}, "states_at_the_fermi_level_per_eV_per_atom": 0.32, "mean_states_per_eV_per_atom_in_ranges_from_the_fermi_level": {"−1.5 to 0 eV": 0.45, "−0.3 to 0 eV": 0.37, "0 to 0.3 eV": 0.3, "0 to 1.5 eV": 0.32}, "shares_at_the_fermi_level_percent": {"Ga 4p": 54, "Ba 5d": 20, "Cu 3d": 10, "Ga 4s": 8, "the rest": 8}, "states_at_the_fermi_level_per_eV_per_atom_of_its_element": {"Ba 5d": 0.38, "Cu 3d": 0.098, "Ga 4s": 0.054, "Ga 4p": 0.35}}, "ground_state": {"method": "r²SCAN", "program": "our DFT code", "energy_above_hull_meV_per_atom": 96, "magnetic_order": "none"}, "notes_on_the_results": {"notes": ["Within 1.5 eV of the Fermi level the density of states, per eV and atom and averaged over about 0.1 eV, is highest (0.64) at −0.85 eV. It stays above half of that from −1.28 to +0.08 eV. Within 1.5 eV of the Fermi level it is lowest (0.26) at +0.45 eV.", "The remaining notes are on the crystal's structure and ground state.", "The crystal lies 96 meV per atom above another structure of this formula, one from OQMD in space group Cmcm."]}, "run_times": {"this_property": ["Our DFT code, r²SCAN single point with density of states, 2 runs (6 atoms, 441 k-points, 3,136-point k-mesh for the density of states): 49 to 58 s each on 4 vCPUs (Intel Xeon).", "Of these, the runs added for the analysis of the shells (methods run: r²SCAN) used 3.3 vCPU-minutes.", "Of these, the runs added for the analysis of the Fermi level (methods run: r²SCAN) used 3.9 vCPU-minutes.", "A calculation may also rest on runs that weren't added for it."]}}